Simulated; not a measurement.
{"material": "amorphous SiO₂/largely crystalline HfO₂ with an oxide layer of Na", "family": "dipole layers between amorphous silica and largely crystalline hafnia", "design": {"dopant": "Na", "codopant": null, "share": 50}, "added_cations_1e14_per_cm2": {"Na": 7.26}, "method": "Learned potentials made this structure. NEP89 quenched the two films, and PET-MAD relaxed them, and then, with every mass set to 25 u, melted the middle of the stack at 5000 K, held it at 3200 K for 4.5 ps, cooled it to 1400 K in 9 ps and then to 100 K, and relaxed it. r²SCAN at 500 eV (PAW, Γ point, dipole correction) then relaxed it for up to 12 steps, towards 0.12 eV/Å. Atoms tagged 0 stayed where the potentials put them, and those tagged 2 moved as one body. The undoped stacks' and crystalline oxides' values were calculated beforehand in the DFT code, with the same PAW files. A threshold shift is the vacuum step of a blank, which is the same stack with a layer of HfO₂, less this stack's.", "check_against_measurements": "This method missed its check: for six elements, differences between mean shifts were 0.32 V off, where 0.25 was allowed and predicting no change gives 0.44. That supports a large change's direction, and not its size. The other quantities are unchecked. No measured shift was compared for Na.", "limits": "There is no silicon channel, gate metal or fixed charge, and the layer was put at the interface by hand. The potentials have no explicit long-range electrostatics. PET-MAD's energies favour large dipoles more than r²SCAN's do, so it probably exaggerates differences between layers. The slab's free faces can set its gap. The melt's height is fixed by an assumed volume for each oxide, which the added thickness mostly repeats.", "note": "This is one small glass. Its step scatters from glass to glass by 0.6 to 1.2 V, depending on the layer, so only the mean of many is a prediction. A state's shares are as the DFT code divides it among the atoms, and another division would give other shares.", "zero_of_the_shifts": "The blank only adds HfO₂ to HfO₂, which should shift nothing, yet its vacuum step lies 0.26 ± 0.05 V from that of the stack with no layer, for an unknown cause. So the zero of these shifts is unsure by about that much, and those from the blank were mostly more negative than the measured ones.", "threshold_shift_of_all_cells_V": {"mean": -1.595, "standard_error": 0.097, "cells": 127, "mean_from_the_stack_with_no_layer": -1.33}, "r2SCAN": {"vacuum_step_hafnia_less_silica_eV": -0.074, "slab_gap_eV": 3.725, "highest_filled_state_shares": {"O": 0.92, "Si": 0.0, "Hf": 0.05, "Na": 0.03}, "lowest_empty_state_shares": {"O": 0.46, "Si": 0.02, "Hf": 0.41, "Na": 0.11}, "threshold_shift_V": -0.942, "largest_force_left_eV_per_angstrom": 0.09, "dopants": {"Na": {"effective_coordination_number": 4.5, "oxygen_bond_angstrom": 2.376, "share_of_its_oxygens_on_Si": 0.68, "share_of_its_oxygens_on_Hf": 0.47}}, "Si_O_Si_bridges": 45, "oxygens_on_one_Si": 7, "O_O_bonds": 0}, "structure_from_the_learned_potentials": {"cell_angstrom": [10.5, 10.5, 28.0], "elements": "O Si O O O Si Si Si Si O O Si O O O O Si O O O O O O Si O Si O O O O O Si O O O O Si O O Si O O Si O Si Si O O O Si Si Si Si O Si Si O Si O O O Si Si O O O O O O O O O O Hf O O O Hf Hf Hf O O O Hf O O O O Hf Hf Hf Hf O Hf Hf O O O O O Hf Hf O O O Hf Hf Hf O O O O O O O Hf O O O O O O O Hf O O Hf Hf Hf O O Hf O O O O Hf O O O O O O Hf O O Na Na O Na Na Na Na Na Na O", "tags": "100111011111110000011000110101110111101010111000010100011101000001110001222211122121211111112122112221212221222211121112211212122111221122112212111111111111", "positions_angstrom": [[4.312, 0.1, 11.89], [4.524, 10.298, 5.857], [1.972, 4.996, 6.403], [3.082, 0.053, 9.662], [10.046, 2.557, 10.733], [0.988, 2.933, 11.38], [3.104, 3.962, 6.974], [9.81, 6.814, 12.289], [5.254, 9.241, 11.523], [0.734, 8.782, 10.24], [8.255, 6.521, 12.724], [0.36, 9.489, 11.67], [2.094, 1.724, 11.503], [7.53, 2.484, 9.996], [4.598, 0.019, 7.495], [3.506, 0.895, 5.194], [0.924, 6.164, 6.868], [7.426, 4.479, 6.25], [9.435, 8.549, 8.567], [0.232, 5.862, 13.187], [6.602, 9.333, 12.298], [1.912, 10.171, 6.799], [0.801, 6.593, 8.438], [9.848, 1.529, 6.202], [10.152, 8.372, 12.645], [7.247, 5.327, 12.241], [3.828, 8.836, 5.633], [0.805, 3.381, 12.927], [4.62, 3.964, 6.306], [1.767, 4.051, 10.511], [3.822, 5.715, 10.709], [10.464, 7.596, 9.431], [3.237, 8.404, 8.152], [7.817, 1.596, 12.25], [5.785, 5.869, 12.579], [3.353, 5.782, 13.33], [2.82, 0.318, 11.256], [7.57, 10.186, 7.45], [7.662, 4.045, 13.13], [2.565, 8.672, 6.677], [9.911, 0.277, 11.756], [9.697, 3.078, 6.608], [7.517, 2.476, 13.63], [4.358, 7.946, 11.982], [4.26, 6.316, 12.136], [2.15, 1.126, 6.077], [9.974, 0.565, 7.515], [9.91, 5.659, 6.484], [6.497, 2.114, 6.838], [3.352, 4.285, 10.055], [7.138, 0.727, 6.267], [8.816, 1.45, 10.893], [8.919, 4.444, 6.956], [8.658, 4.427, 8.575], [4.135, 9.626, 8.78], [7.4, 4.002, 9.477], [5.308, 9.267, 9.835], [0.471, 4.505, 14.1], [6.092, 4.233, 8.452], [1.877, 9.835, 12.166], [2.488, 2.455, 6.973], [8.942, 10.105, 8.333], [6.124, 3.7, 6.909], [1.508, 7.546, 6.194], [8.492, 1.073, 5.422], [7.312, 5.062, 10.673], [8.593, 0.288, 9.741], [9.882, 6.667, 10.655], [3.309, 4.565, 8.439], [6.03, 0.002, 5.321], [0.724, 1.404, 5.344], [4.295, 3.096, 10.511], [3.69, 2.807, 20.988], [5.44, 3.924, 21.269], [0.193, 5.334, 20.787], [5.433, 5.295, 22.738], [3.163, 6.743, 17.58], [7.197, 0.0, 18.323], [7.09, 4.926, 18.508], [7.193, 1.341, 22.379], [7.19, 0.084, 20.797], [9.059, 1.214, 17.904], [1.939, 0.045, 22.751], [5.324, 2.557, 16.232], [7.187, 8.058, 20.98], [5.411, 9.785, 19.047], [1.898, 9.414, 19.148], [8.974, 9.299, 19.178], [1.932, 8.255, 17.23], [3.578, 0.261, 18.616], [0.153, 5.079, 18.654], [2.26, 2.808, 16.759], [3.678, 5.335, 20.788], [9.603, 2.474, 16.224], [8.944, 3.923, 21.272], [8.937, 5.297, 22.739], [1.694, 1.416, 18.331], [5.431, 3.888, 19.209], [8.945, 0.045, 22.749], [5.44, 0.046, 22.752], [5.438, 9.176, 21.279], [3.974, 5.232, 18.642], [3.687, 0.083, 20.795], [5.155, 6.682, 15.389], [0.192, 2.808, 20.99], [3.684, 6.586, 22.373], [1.94, 3.925, 21.276], [0.188, 0.219, 18.652], [0.192, 0.085, 20.791], [0.186, 8.059, 20.983], [5.444, 2.488, 22.799], [1.932, 7.738, 22.802], [8.932, 4.148, 19.202], [4.004, 2.005, 17.786], [3.354, 9.684, 16.982], [3.691, 1.338, 22.379], [6.322, 1.028, 16.951], [8.446, 6.191, 17.545], [1.783, 4.51, 15.071], [1.943, 2.487, 22.806], [5.438, 7.735, 22.801], [0.419, 6.968, 18.055], [0.117, 9.378, 17.064], [7.185, 6.588, 22.368], [7.497, 9.004, 17.04], [7.183, 5.334, 20.783], [3.35, 6.083, 15.4], [8.938, 9.176, 21.275], [0.192, 1.336, 22.379], [3.836, 4.347, 16.744], [5.669, 6.316, 18.511], [9.134, 8.04, 17.64], [7.194, 2.809, 20.985], [8.934, 7.738, 22.8], [5.991, 2.412, 14.176], [2.023, 4.369, 19.108], [1.936, 9.176, 21.276], [3.686, 8.058, 20.989], [2.122, 7.684, 15.368], [0.35, 3.718, 17.26], [1.937, 5.296, 22.75], [8.941, 2.488, 22.806], [6.832, 3.848, 16.809], [0.186, 6.59, 22.373], [3.49, 2.132, 15.296], [0.78, 1.662, 15.779], [6.116, 7.911, 13.934], [5.296, 8.077, 17.227], [8.47, 1.773, 14.706], [5.537, 1.98, 11.893], [2.438, 0.043, 14.882], [8.408, 10.129, 13.397], [5.419, 1.786, 9.05], [3.192, 3.366, 13.446], [7.546, 5.389, 15.358], [9.659, 4.163, 14.958]]}, "structure_after_r2SCAN": {"cell_angstrom": [10.5, 10.5, 28.0], "elements": "O Si O O O Si Si Si Si O O Si O O O O Si O O O O O O Si O Si O O O O O Si O O O O Si O O Si O O Si O Si Si O O O Si Si Si Si O Si Si O Si O O O Si Si O O O O O O O O O O Hf O O O Hf Hf Hf O O O Hf O O O O Hf Hf Hf Hf O Hf Hf O O O O O Hf Hf O O O Hf Hf Hf O O O O O O O Hf O O O O O O O Hf O O Hf Hf Hf O O Hf O O O O Hf O O O O O O Hf O O Na Na O Na Na Na Na Na Na O", "tags": "100111011111110000011000110101110111101010111000010100011101000001110001222211122121211111112122112221212221222211121112211212122111221122112212111111111111", "positions_angstrom": [[4.349, 0.164, 11.836], [4.524, 10.298, 5.857], [1.972, 4.996, 6.403], [3.09, 0.073, 9.631], [10.083, 2.603, 10.662], [1.016, 2.989, 11.327], [3.104, 3.962, 6.974], [9.863, 6.875, 12.27], [5.308, 9.316, 11.484], [0.766, 8.805, 10.218], [8.31, 6.581, 12.716], [0.406, 9.535, 11.641], [2.112, 1.77, 11.413], [7.531, 2.497, 9.976], [4.598, 0.019, 7.495], [3.506, 0.895, 5.194], [0.924, 6.164, 6.868], [7.426, 4.479, 6.25], [9.435, 8.549, 8.567], [0.332, 5.942, 13.122], [6.676, 9.446, 12.217], [1.912, 10.171, 6.799], [0.801, 6.593, 8.438], [9.848, 1.529, 6.202], [10.181, 8.438, 12.623], [7.32, 5.38, 12.188], [3.828, 8.836, 5.633], [0.84, 3.428, 12.87], [4.62, 3.964, 6.306], [1.805, 4.135, 10.505], [3.887, 5.82, 10.602], [10.483, 7.618, 9.422], [3.237, 8.404, 8.152], [7.897, 1.643, 12.206], [5.859, 5.928, 12.477], [3.434, 5.795, 13.198], [2.847, 0.365, 11.221], [7.57, 10.186, 7.45], [7.772, 4.104, 13.055], [2.565, 8.672, 6.677], [9.975, 0.332, 11.708], [9.697, 3.078, 6.608], [7.652, 2.54, 13.573], [4.433, 8.015, 11.943], [4.342, 6.384, 12.042], [2.15, 1.126, 6.077], [9.974, 0.565, 7.515], [9.91, 5.659, 6.484], [6.497, 2.114, 6.838], [3.387, 4.358, 10.057], [7.138, 0.727, 6.267], [8.869, 1.482, 10.856], [8.919, 4.444, 6.956], [8.658, 4.427, 8.575], [4.135, 9.626, 8.78], [7.402, 4.012, 9.468], [5.337, 9.306, 9.801], [0.578, 4.582, 14.028], [6.092, 4.233, 8.452], [1.922, 9.878, 12.136], [2.488, 2.455, 6.973], [8.942, 10.105, 8.333], [6.124, 3.7, 6.909], [1.508, 7.546, 6.194], [8.492, 1.073, 5.422], [7.38, 5.115, 10.623], [8.611, 0.309, 9.728], [9.902, 6.706, 10.645], [3.309, 4.565, 8.439], [6.03, 0.002, 5.321], [0.724, 1.404, 5.344], [4.337, 3.192, 10.57], [3.924, 2.893, 20.767], [5.674, 4.01, 21.048], [0.427, 5.42, 20.566], [5.667, 5.381, 22.517], [3.34, 6.821, 17.391], [7.422, 0.089, 18.148], [7.314, 5.066, 18.307], [7.427, 1.427, 22.158], [7.424, 0.17, 20.576], [9.262, 1.308, 17.806], [2.173, 0.13, 22.53], [5.487, 2.693, 16.13], [7.421, 8.144, 20.759], [5.637, 9.841, 18.838], [2.127, 9.483, 18.926], [9.198, 9.337, 18.945], [2.146, 8.348, 17.006], [3.807, 0.325, 18.411], [0.388, 5.201, 18.46], [2.427, 2.885, 16.645], [3.912, 5.421, 20.566], [9.745, 2.57, 16.15], [9.178, 4.008, 21.051], [9.171, 5.383, 22.518], [1.913, 1.49, 18.196], [5.664, 3.986, 18.978], [9.179, 0.131, 22.528], [5.674, 0.131, 22.531], [5.672, 9.261, 21.058], [4.201, 5.336, 18.454], [3.921, 0.169, 20.574], [5.321, 6.736, 15.208], [0.426, 2.894, 20.769], [3.918, 6.672, 22.152], [2.174, 4.011, 21.055], [0.417, 0.285, 18.445], [0.426, 0.171, 20.57], [0.42, 8.145, 20.762], [5.678, 2.574, 22.577], [2.166, 7.824, 22.581], [9.153, 4.284, 18.977], [4.186, 2.105, 17.646], [3.574, 9.78, 16.761], [3.925, 1.424, 22.158], [6.54, 1.203, 16.874], [8.6, 6.342, 17.292], [1.911, 4.598, 14.953], [2.177, 2.573, 22.585], [5.672, 7.821, 22.58], [0.61, 7.065, 17.797], [0.35, 9.492, 16.821], [7.419, 6.674, 22.147], [7.738, 9.175, 16.757], [7.417, 5.42, 20.562], [3.517, 6.149, 15.25], [9.172, 9.262, 21.054], [0.426, 1.422, 22.158], [4.045, 4.428, 16.568], [5.868, 6.438, 18.332], [9.347, 8.161, 17.354], [7.428, 2.894, 20.764], [9.168, 7.823, 22.578], [6.132, 2.46, 14.104], [2.248, 4.45, 18.886], [2.17, 9.262, 21.055], [3.92, 8.144, 20.768], [2.316, 7.766, 15.156], [0.538, 3.808, 17.11], [2.171, 5.382, 22.528], [9.175, 2.574, 22.584], [7.061, 3.955, 16.617], [0.42, 6.675, 22.151], [3.628, 2.224, 15.167], [0.903, 1.739, 15.68], [6.341, 7.935, 13.788], [5.523, 8.174, 17.003], [8.641, 1.853, 14.616], [5.609, 2.015, 11.913], [2.546, 0.173, 14.754], [8.481, 10.227, 13.406], [5.38, 1.815, 9.092], [3.259, 3.428, 13.321], [7.764, 5.512, 15.208], [9.765, 4.272, 14.887]]}, "run_times": ["melt and quench of 2 cells with the learned potential PET-MAD, 64 runs (156 atoms): 2,113 to 5,849 s each on 4 vCPUs (AMD EPYC, Intel Xeon).", "r²SCAN relaxation, 127 runs (156 atoms): 108 to 734 s each on 16 vCPUs (AMD EPYC, Intel Xeon).", "HSE06 single point, 4 runs (156 atoms): 373 to 751 s each on 16 vCPUs (AMD EPYC, Intel Xeon)."]}